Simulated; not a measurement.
{"formula": "Cr2AlC", "space_group": "P6_3/mmc", "property": "core-level shift in X-ray photoemission", "of": {"line": "C 1s", "reference": "graphite, in space group 194"}, "method": {"name": "r²SCAN without spin–orbit coupling, with a core electron lifted to the Fermi level on one atom in a supercell of 96 atoms, and the valence electrons relaxed (ΔSCF). Our own script subtracts the reference crystal's result", "program": "VASP 6.6.1", "known_error": "Our only tests on magnets were ten lines of Fe, Co, Ni, NiO, Co₃Sn₂S₂, CuBi₂O₄ and VN (to which r²SCAN gives moments), of which divalent Cu's lay 1.5 eV below the measured one, and the others from 0.7 below to 0.4 above, while in ionic oxides without moments most lines were about 1 eV too high."}, "notes": ["A positive shift is a higher binding energy than the reference's. The initial-state part is from the level's depth in the ground state, and the screening part is positive where the hole is screened less well than in the reference. Satellites, vibrations and surfaces are left out.", "The level's depth is from the crystal's own cell, and the screening part from two runs of the supercell with the same settings, with the hole and without. There the hole's atom is a species of its own, and the others may have softer PAW files.", "The reference was calculated at its measured structure.", "The remaining notes are on the crystal's structure and ground state.", "r²SCAN can give a metal moments that are too large, or that the real one lacks, and can choose the wrong order."], "caution": "The crystal's structure or ground state is in some doubt; see the notes after the results.", "structure": {"cell": {"a": 2.852, "c": 12.795}, "sites": [["Cr", "4f", "1/3", "2/3", 0.5857], ["Al", "2c", "1/3", "2/3", 0.25], ["C", "2a", 0, 0, 0]], "relaxed_in": "r²SCAN", "starting_structure": "a calculated one from the Materials Project"}, "values": {"binding_energy_from_the_fermi_level_eV": 282.59, "binding_energy_shift_eV": -1.81, "initial_state_part_eV": -0.54, "screening_part_eV": -1.27, "counted_from": "the Fermi level", "reference_counted_from": "the Fermi level"}, "ground_state": {"method": "r²SCAN", "program": "our DFT code", "energy_above_hull_meV_per_atom": 0, "magnetic_order": "antiferromagnetic"}, "notes_on_the_results": {"notes": ["The spins were started in the crystal's antiferromagnetic order. The reference, graphite, is calculated with no moments allowed, so any shift includes what the moments themselves do.", "The remaining notes are on the crystal's structure and ground state.", "In its magnetic order, a distortion strains the crystal by up to 0.2% and shifts atoms by up to 0.04 Å, which is averaged out in the structure that is given."]}, "run_times": {"this_property": ["VASP, r²SCAN ground state with its core levels, 2 runs: 23 s (4 atoms, 7,290 k-points) and 16 min (16 atoms, 504 k-points, spin-polarised) on 16 vCPUs (AMD EPYC).", "VASP, r²SCAN ΔSCF core-level binding energy from a ground state and a core-hole run, 2 runs (96 atoms): 6.3 min (48 k-points) and 93 min (24 k-points, spin-polarised) on 16 vCPUs (AMD EPYC).", "Together these used 31 vCPU-hours.", "Its runs, timed or not, include those on its reference."]}}